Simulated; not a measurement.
{"formula": "CrFeB", "space_group": "Pnma", "property": "magnetic ground state among collinear orders", "method": {"name": "r²SCAN", "program": "dft", "known_error": "On metals of V to Ni other than oxides and halides in our tests, it told rightly whether a magnet has a net moment or is an antiferromagnet in 82 of 96, made strong magnets' net moments 14% too large on average, and gave moments to 13 of 22 that have no magnetic order. Its competing phases and elements may have used any of our builds. Put on one zero, their energies agreed within 0.13 meV per atom in nine of ten, but about one magnetic run in fifty ended in another state."}, "notes": ["The moments are spins alone, and a site's is that within a sphere whose radius is about 0.4 of its atom's shortest bond.", "The polarisation is averaged over about 0.1 eV.", "Moments that are too large can reverse the polarisation's sign, as they do in iron.", "r²SCAN puts the magnetic metals Cr, Fe and Co too low in energy beside many of their compounds, so one that has been made can seem unstable, most of all where that element is among its competing phases.", "In our tests r²SCAN made most magnetic metals' net moments too large, a few by over half. A weak moment can be several times too large, and even a large one may not be real."], "caution": "Some of these results are doubtful; see the notes after them.", "values": {"magnetic_order": "ferromagnetic", "kind_of_order_is_decided_in_this_method": true, "net_moment_μB_per_formula_unit": 2.84, "magnetisation_T": 1.19, "site_moments_μB": {"Cr": 0.9, "Fe": 1.98, "B": -0.13}, "spin_polarisation_at_fermi_level_percent": 16, "list_of_orders": [{"order": "parallel spins", "energy_meV_per_magnetic_atom": 0}, {"order": "spins opposed in none of the Fe–Fe pairs at 2.35 Å, all of the Cr–Fe pairs at 2.55 Å and all at 2.70 Å", "energy_meV_per_magnetic_atom": 29}, {"order": "spins opposed in half of the Fe–Fe pairs at 2.35 Å, half of the Cr–Fe pairs at 2.55 Å and all at 2.70 Å", "energy_meV_per_magnetic_atom": 70}, {"order": "spins opposed in all of the Fe–Fe pairs at 2.35 Å, all of the Cr–Fe pairs at 2.55 Å and none at 2.70 Å", "energy_meV_per_magnetic_atom": 80}]}, "structure": {"cell": {"a": 5.586, "b": 2.944, "c": 6.778}, "sites": [["Cr", "4c", 0.026, 0.25, 0.1723], ["Fe", "4c", 0.1488, 0.25, 0.5574], ["B", "4c", 0.2632, 0.25, 0.8584]], "relaxed_in": "r²SCAN", "starting_structure": "a guess, made by putting other elements into another crystal's structure, and relaxing or resizing it with learned potentials"}, "ground_state": {"method": "r²SCAN", "program": "dft", "energy_above_hull_meV_per_atom": 125}, "notes_on_the_results": {"notes": ["By their coarse meshes of k-points, the list's energies can be several meV off.", "Another structure of this formula, one from OQMD in space group Ima2, lies 10 meV per atom below the crystal.", "This is the lowest state found from 22 collinear starts. The list's distances and energies, per Cr or Fe atom, are from rougher runs with fewer k-points, on the structure relaxed from parallel spins. With the two compared states relaxed and with the full k-points, the best other state lies 18.2 meV per Cr or Fe atom higher. The list leaves out further states, from +78 up.", "The best other state, which lay at +29 meV per Cr or Fe atom in the rougher runs, has relaxed into a structure that differs from the ground state's by a strain of up to 1.6% and shifts of up to 0.06 Å. A start with parallel spins that is relaxed from there reaches no clearly lower form."]}}